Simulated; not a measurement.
{"formula": "Mg2AlVO6", "space_group": "R3", "property": "band gap", "method": {"name": "HSE06, without phonons or spin–orbit coupling, but for the values that name the coupling", "program": "dft", "known_error": "In our tests on 25 oxides of early transition metals to which it gave 2 to 4 eV, HSE06 missed the measured gap, mostly an edge of absorption, by 0.4 eV on average, and was usually too wide."}, "notes": ["HSE06's band edges were sought on its k-mesh, at points where the ground state's bands lie at or near their edges, and where its own levels pointed to a narrower gap. So a place that symmetry doesn't fix is usually taken from those bands, and is only rough.", "Coordinates of k are in the reciprocal axes of the conventional cell."], "values": {"band_gap_eV": 3.47, "gap_type": "indirect", "valence_top_at": "near k = (0, 0, 0.67)", "conduction_bottom_at": "zone-boundary point k = (0.5, 0, 0.5)", "least_direct_gap_eV": 3.55, "least_direct_gap_at": "near k = (0, 0, 0.8)", "band_gap_with_spin_orbit_eV": 3.45}, "structure": {"cell": {"a": 4.979, "c": 13.22}, "sites": [["Mg", "3a", 0, 0, 0], ["Mg", "3a", 0, 0, 0.4904], ["Al", "3a", 0, 0, 0.7127], ["V", "3a", 0, 0, 0.2098], ["O", "9b", 0.0509, 0.7027, 0.7738], ["O", "9b", 0.0534, 0.3372, 0.2735]], "relaxed_in": "r²SCAN", "starting_structure": "a calculated one from the Alexandria database"}, "ground_state": {"method": "r²SCAN", "program": "dft", "energy_above_hull_meV_per_atom": 113, "band_gap_eV": 2.31, "magnetic_order": "none"}, "notes_on_the_results": {"notes": ["The gap with spin–orbit coupling is HSE06's, less the 0.02 eV that the coupling takes from the gap in r²SCAN on this structure."]}, "run_times": {"this_property": ["HSE06 single point with band energies (10 atoms, 100 k-points, bands at 6 k-points): 16 s on 16 vCPUs (AMD EPYC).", "r²SCAN+SOC single point with band energies (10 atoms, 100 k-points, with a search for the band edges over many further k-points): 11 s on 16 vCPUs (AMD EPYC).", "Together these used 7.2 vCPU-minutes.", "Of these, the runs added for a study of the band edges with spin–orbit coupling (methods run: r²SCAN+SOC) used 2.9 vCPU-minutes.", "A calculation may also rest on runs that weren't added for it."]}}